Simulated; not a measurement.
{"formula": "CaH2P2O7", "space_group": "C2/c", "property": "Seebeck coefficient against doping and temperature", "of": {"carriers": "holes"}, "method": {"name": "Boltzmann equation at a constant relaxation time, on HSE06's bands with spin–orbit coupling, as our own script fitted them to its levels and r²SCAN's", "program": "The DFT code and BoltzTraP2 26.3.1", "known_error": "In our only tests with gaps over 1 eV in r²SCAN, on three oxides and TiCoSb, whose gaps reach 2.2 eV, it fell short of all 14 measured coefficients, typically by a third. Our checks add no k-points between the lines that a note describes, so a value can occasionally be off by several times what they show, above all where many bands cross near an edge, as in a supercell."}, "notes": ["Each mass is that of one parabolic band with as many holes and the same conductivity or Seebeck coefficient.", "The values without an axis are for grains of all orientations side by side. In so low a symmetry the axes are the conductivity's principal ones, which are found anew at each doping and temperature.", "While one sign of carrier conducts, the coefficient depends on how the relaxation time changes with energy, and not on its length. The second set of values has scattering in proportion to the density of states, which in doped crystals missed measurements by more, nearly always falling short, and sometimes had the wrong sign.", "Doping only moves the Fermi level in the static crystal's bands, which is crude at 10²¹ per cm³. Phonon drag and polarons are left out, and whether the crystal can be so doped or so heated isn't calculated.", "The remaining notes are on the crystal's structure and ground state.", "The gap in r²SCAN is typically 20 to 30% too narrow, by our tests."], "caution": "Some of these results are doubtful; see the notes after them.", "values": {"net_doping_per_cm3": [1e+18, 1e+19, 1e+20, 1e+21], "seebeck_coefficient_microvolt_per_K": {"300 K": [759, 561, 363, 168], "600 K": [821, 622, 424, 226], "900 K": [852, 653, 455, 256]}, "seebeck_coefficient_with_scattering_by_density_of_states_microvolt_per_K": {"300 K": [727, 529, 331, 139], "600 K": [795, 596, 398, 201], "900 K": [834, 635, 437, 239]}, "seebeck_coefficient_by_axis_microvolt_per_K": {"best conducting": {"300 K": [757, 559, 360, 165], "600 K": [815, 616, 418, 220], "900 K": [845, 647, 448, 249]}, "second": {"300 K": [763, 564, 366, 172], "600 K": [828, 629, 431, 234], "900 K": [857, 659, 460, 262]}, "third": {"300 K": [750, 552, 355, 166], "600 K": [829, 631, 433, 238], "900 K": [881, 682, 484, 288]}}, "conductivity_over_relaxation_time_1e18_per_ohm_m_s": {"300 K": [0.0055, 0.055, 0.55, 5.0], "600 K": [0.0037, 0.037, 0.37, 3.5], "900 K": [0.0028, 0.028, 0.27, 2.6]}, "conductivity_over_relaxation_time_by_axis_1e18_per_ohm_m_s": {"best conducting": {"300 K": [0.0092, 0.092, 0.91, 8.3], "600 K": [0.006, 0.06, 0.6, 5.6], "900 K": [0.0043, 0.043, 0.43, 4.1]}, "second": {"300 K": [0.0068, 0.068, 0.68, 6.3], "600 K": [0.0048, 0.048, 0.48, 4.5], "900 K": [0.0037, 0.037, 0.36, 3.5]}, "third": {"300 K": [0.00052, 0.0051, 0.051, 0.45], "600 K": [0.00035, 0.0035, 0.034, 0.32], "900 K": [0.00028, 0.0028, 0.028, 0.27]}}, "fermi_level_below_the_valence_band_top_eV": {"300 K": [-0.17, -0.11, -0.05, 0.02], "600 K": [-0.4, -0.28, -0.16, -0.04], "900 K": [-0.65, -0.47, -0.29, -0.1]}, "conductivity_mass_in_electron_masses": {"300 K": [5.1, 5.1, 5.1, 5.6], "600 K": [7.6, 7.6, 7.6, 8.1], "900 K": [10, 10, 10, 11]}, "seebeck_mass_in_electron_masses": {"300 K": [7.8, 7.8, 7.8, 7.2], "600 K": [6.3, 6.3, 6.3, 6.0], "900 K": [5.3, 5.3, 5.3, 5.1]}, "highest_power_factor_over_relaxation_time_1e10_W_per_m_K2_s": {"300 K": 14, "600 K": 18, "900 K": 17}, "doping_at_that_power_factor_per_cm3": {"300 K": 9e+20, "600 K": 1e+21, "900 K": 1e+21}, "seebeck_coefficient_at_that_power_factor_microvolt_per_K": {"300 K": 181, "600 K": 226, "900 K": 256}, "gap_of_these_bands_eV": 7.7}, "structure": {"cell": {"a": 7.355, "b": 8.094, "c": 9.81, "beta": 100.97}, "sites": [["Ca", "4a", 0, 0, 0], ["H", "8f", 0.2138, 0.293, 0.1509], ["P", "8f", 0.1643, 0.3849, 0.6907], ["O", "4e", 0, 0.5252, 0.25], ["O", "8f", 0.0918, 0.24, 0.6049], ["O", "8f", 0.1949, 0.1728, 0.174], ["O", "8f", 0.2433, 0.0206, 0.8755]], "relaxed_in": "r²SCAN", "starting_structure": "a calculated one from the Materials Project"}, "ground_state": {"method": "r²SCAN", "program": "dft", "energy_above_hull_meV_per_atom": 0, "magnetic_order": "none"}, "notes_on_the_results": {"notes": ["The holes are so heavy that they may hop rather than move in bands, which the calculation assumes.", "The bands are r²SCAN's, corrected by a fit to HSE06's own levels at 37 k-points. Near the edges the fit misses a point that is left out of it by about 2 meV, on average.", "The bands have a gap of 7.70 eV, against a gap of 6.53 eV in r²SCAN with spin–orbit coupling.", "Within 0.3 eV of their top, the valence bands have maxima at the zone-boundary point k = (0.5, 0.5, 0) (2 valleys), at Γ (one valley, 0.02 eV lower), at the zone-boundary point k = (0, 0, 0.5) (one valley, 0.07 eV lower), at the zone-boundary point k = (0.5, 0.5, −0.5) (2 valleys, 0.09 eV lower) and further off at other points. Here k is in the reciprocal axes of the conventional cell. Valleys with a barrier of under 15 meV between them count as one. Where two bands cross, the interpolation can make the crossing look like a valley.", "The sums count the calculated bands' states within 1.2 eV of the band edges, with BoltzTraP2's limit on the Fermi function's argument (fd._FD_XMAX) set to 60. For the second set, our script finds the mean squared velocity at each energy in bins of 0.005 meV, on up to eight randomly shifted k-meshes.", "BoltzTraP2 interpolated the bands from 958 k-points that symmetry leaves distinct, and misses further points near the edges by about 1 meV. The crystal's lattice planes lie up to 9.6 Å apart, so each k-point near a band edge was put on a line of 16 across the zone, at right angles to those planes. As a check, the sums were repeated with lines of half as many, and with a Fourier series that is smoother from one line to the next, each time with other random shifts. That changes the given tables of Seebeck coefficients and conductivities by 2% or less, with a coefficient's size taken as at least 86 μV/K and at most 500.", "The highest power factor is sought among the dopings of 10¹⁷ to 10²¹ per cm³ that give the coefficient the carriers' own sign, and leave the Fermi level within 0.5 eV of the gap. At 600 and 900 K it is still rising at one of those limits."]}, "run_times": {"this_property": ["r²SCAN+SOC single point with band energies, 6 runs (24 atoms, 30 k-points): from 12 s (bands at 5 k-points) to 42 s (bands at 80 k-points) on 16 vCPUs (AMD EPYC), summing to 2.7 min.", "Gaussian-process model of a hybrid's correction to the bands, 3 runs: 2 s each on 4 vCPUs (Intel Xeon), summing to 6 s.", "HSE06+SOC single point with band energies, 2 runs (24 atoms, 16 k-points, light settings): 1.9 min (bands at 12 k-points) and 2.2 min (bands at 18 k-points) on 16 vCPUs (AMD EPYC).", "r²SCAN+SOC single point with band energies, 7 runs (24 atoms, 30 k-points): from 46 s to 2.1 min (both of those: bands at 108 k-points) on 16 vCPUs (Intel Xeon), summing to 11 min.", "BoltzTraP2, band interpolation and Boltzmann transport, 3 runs (24 atoms, 14 bands): from 37 s (483 irreducible k-points) to 49 s (958 irreducible k-points) on 4 vCPUs (AMD EPYC), summing to 2.2 min.", "BoltzTraP2, band interpolation and search for valleys (24 atoms, 14 bands, 209 irreducible k-points): 4 s on 4 vCPUs (AMD EPYC).", "Together these used 4.8 vCPU-hours."]}}